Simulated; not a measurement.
{"formula": "Mo3Sb7", "space_group": "Im-3m", "property": "relaxed structure and ground state", "method": {"name": "SCAN", "program": "VASP 6.6.1", "in_general": "The crystal is relaxed with density functional theory in VASP, a plane-wave PAW code, using SCAN, a meta-GGA functional, with spin. DFT starts from a learned potential's guess (PET-MAD or PET-OMat) where that lies near the starting structure, and from the starting structure too where the guess goes far. A few collinear magnetic orders are tried wherever a moment survives, and the relaxation keeps the starting symmetry unless such an order lowers it. All this is at 0 K, for perfectly ordered crystals, without zero-point energy, spin–orbit coupling, a Hubbard U or long-range dispersion forces. VASP gives the energies, forces and stresses, and our own optimiser moves the atoms and the cell, with the stress corrected for the finite cutoff."}, "structure": {"cell": {"a": 9.56}, "sites": [["Mo", "12e", 0.3429, 0, 0], ["Sb", "12d", 0.25, 0, 0.5], ["Sb", "16f", 0.1609, 0.1609, 0.1609]], "relaxed_in": "SCAN", "starting_structure": "a calculated one from the Alexandria database", "before_relaxation": {"space_group": "Im-3m", "cell": {"a": 9.648}, "sites": [["Mo", "12e", 0.3409, 0, 0], ["Sb", "12d", 0.25, 0, 0.5], ["Sb", "16f", 0.1603, 0.1603, 0.1603]]}}, "values": {"volume_Å3_per_atom": 21.84, "density_g_per_cm3": 8.67, "formation_energy_eV_per_atom": 0.002, "band_gap_eV": 0.0, "magnetic_order": "none"}, "notes_on_the_results": {"notes": ["Relaxed Mo₃Sb₇: space group Im-3m, 20 atoms in the primitive cell, 21.84 Å³ per atom, 8.67 g/cm³", "Neighbours: Mo has 8 Sb (4 at 2.79 and 4 at 2.82 Å) and 1 Mo at 3.00 Å. Sb1 has 4 Mo at 2.82 Å and 4 Sb at 3.38 Å. Sb2 has 3 Mo at 2.79 Å and 4 Sb (1 at 2.95 and 3 at 3.08 Å).", "Formation energy: 0.002 eV per atom, from bcc Mo (space group Im-3m) and rhombohedral Sb (space group R-3m).", "Magnetism: no moments. No lower state came from starting with parallel or opposed spins.", "Band gap (SCAN): none, so it is a metal. The density of states at the Fermi level, averaged over about 0.1 eV, is 0.96 per eV per atom."]}, "run_times": {"this_calculation": ["The learned potential PET-MAD, first guess at the structure, which DFT may not use (20 atoms): 14 s on 4 vCPUs (AMD EPYC).", "VASP, SCAN single point, 4 runs (20 atoms): from 12 min (4×4×4 k-mesh, light settings) to 26 min (4×4×4 k-mesh, spin-polarised, light settings) on 4 vCPUs, summing to 78 min.", "VASP, SCAN single point, 5 runs (spin-polarised, light settings): from 19 min (20 atoms, 4×4×4 k-mesh) to 2.0 h (40 atoms, 32 k-points) on 16 vCPUs (AMD EPYC), summing to 4.7 h.", "The learned potential PET-OMat, finite-difference Hessian to precondition DFT's relaxation (20 atoms): 9 s on 4 vCPUs (AMD EPYC).", "VASP, SCAN relaxation (20 atoms, 4×4×4 k-mesh, 4 steps): 18 min on 16 vCPUs (AMD EPYC).", "VASP, SCAN single point with band energies (20 atoms, 5×5×5 k-mesh, bands at 32 k-points): 23 min on 16 vCPUs (AMD EPYC).", "Together these used 92 vCPU-hours."]}}